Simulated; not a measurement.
{"formula": "PdPtBi6", "space_group": "R-3", "property": "plasma frequency and Fermi velocity", "method": {"name": "r²SCAN+rVV10", "program": "The DFT code and BoltzTraP2 26.3.1", "known_error": "In our tests on 28 metals, its plasma frequencies missed the measured ones by 13% in the median and were mostly too high, most of all in the magnets Fe and FeSn, at 1.7 and 2.6 times the measured."}, "notes": ["BoltzTraP2 interpolated the bands from 4075 irreducible k-points. The sums over the Fermi surface are at 300 K, without spin–orbit coupling. The plasma frequency is Drude's, unscreened. All electrons are taken to have one mean free path λ, which isn't calculated. Correlations that make electrons heavier are left out."], "values": {"plasma_frequency_eV": 4.92, "rms_fermi_velocity_1e5_m_per_s": 7.0, "resistivity_times_mean_free_path_1e-16_ohm_m2": 15.4, "lowest_plasma_frequency_eV": 4.61, "highest_plasma_frequency_eV": 5.07, "resistivity_times_mean_free_path_along_best_axis_1e-16_ohm_m2": 14.6, "resistivity_times_mean_free_path_along_worst_axis_1e-16_ohm_m2": 17.3}, "structure": {"cell": {"a": 6.831, "c": 16.29}, "sites": [["Pd", "3a", 0, 0, 0], ["Pt", "3b", 0, 0, 0.5], ["Bi", "18f", 0.0126, 0.2991, 0.2553]], "relaxed_in": "r²SCAN+rVV10", "starting_structure": "a calculated one from the Alexandria database"}, "ground_state": {"method": "r²SCAN+rVV10", "program": "dft", "energy_above_hull_meV_per_atom": 82, "magnetic_order": "none"}, "notes_on_the_results": {"notes": ["The plasma frequency is 5.07 eV in the ab plane and 4.61 along c, with a root mean square of 4.92. On their own k-mesh, these sums have 0.52 states per eV and atom at the Fermi level.", "The resistivity times λ is 14.6 × 10⁻¹⁶ Ω m² in the ab plane and 17.3 along c, with a harmonic mean of 15.4."]}, "run_times": {"this_property": ["r²SCAN+rVV10 single point with band energies, 11 runs (8 atoms, 6×6×6 k-mesh): from 10 s (bands at 60 k-points) to 58 s (bands at 1,342 k-points) on 16 vCPUs (Intel Xeon), summing to 6.0 min.", "BoltzTraP2, band interpolation and Boltzmann transport, 4 runs (8 atoms, 4 bands): from 3 s (60 irreducible k-points) to 14 s (1,342 irreducible k-points) on 4 vCPUs (AMD EPYC), summing to 29 s.", "BoltzTraP2, band interpolation and Boltzmann transport (8 atoms, 4 bands, 4,075 irreducible k-points): 49 s on 32 vCPUs (AMD EPYC).", "Together these used 2.1 vCPU-hours."]}}